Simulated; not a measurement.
{"formula": "Y2MgS4", "space_group": "Fd-3m", "property": "point defect", "of": {"defect": "S vacancy"}, "method": {"name": "HSE06 supercell at one k-point, with the atoms held where r²SCAN left them after a search in PBEsol, and corrected for its size", "program": "VASP 6.6.1, with our DFT code for the band gap and the permittivities, and pydefect 0.10.1 for the correction", "known_error": "Seven anion vacancies' levels were 0.5 eV from measured ones on average."}, "notes": ["Charges from +2 to 0 were calculated, in a supercell of 56 atoms whose images lie 11.1 Å apart. There, at one mean-value k-point, away from Γ, VASP relaxed seven defect structures with PBEsol, and then, with r²SCAN, the best at each charge that the defect held. A relaxation stops, often at its first step in the second functional, once it is predicted to gain under 4 meV more in the first or 8 meV in the second, and that gain is counted. One that runs out of steps may have up to 50 meV left. The size correction (after Kumagai and Oba) uses a static permittivity of 11.8.", "Only the nearest neighbours are listed, so longer bonds may be left out.", "The remaining notes are on the crystal's structure and ground state.", "The gap in r²SCAN is typically 20 to 30% too narrow, by our tests."], "caution": "Some of these results are doubtful; see the notes after them.", "structure": {"origin_choice": 2, "cell": {"a": 11.141}, "sites": [["Y", "16c", 0, 0, 0], ["Mg", "8b", 0.375, 0.375, 0.375], ["S", "32e", 0.2456, 0.2456, 0.2456]], "relaxed_in": "r²SCAN", "starting_structure": "a calculated one from the Materials Project"}, "values": {"host_band_gap_eV": 2.78, "stable_charges": [2, 1, 0], "further_charges_may_be_stable": true, "transition_levels": [{"charges": "+2/+1", "above_valence_band_eV": 2.28, "below_conduction_band_eV": 0.5}, {"charges": "+1/0", "above_valence_band_eV": 2.69, "below_conduction_band_eV": 0.09}]}, "ground_state": {"method": "r²SCAN", "program": "our DFT code", "energy_above_hull_meV_per_atom": 11, "magnetic_order": "none"}, "notes_on_the_results": {"notes": ["VASP then ran HSE06 on three of the defect's structures and on the perfect cell, with the atoms held. Those are the states that were stable in r²SCAN or might become so, and the hybrid hasn't tested any other charge. The valence-band top is the perfect cell's highest level, moved by r²SCAN's step from its k-point to the true top, and the gap of 2.8 eV is HSE06's by our DFT code.", "As the Fermi level rises through the gap, the defect's charge goes from +2 to +1, then 0. (+2/+1) lies 2.28 eV above the valence-band top and 0.50 eV below the conduction-band bottom. (+1/0) lies 2.69 eV above the valence-band top and 0.09 eV below the conduction-band bottom. No negative state was found to be stable in the gap.", "Counting from the valence-band top, the study from r²SCAN's energies, in the same gap, has (+2/+1) at 2.20 eV; (+1/0) at 2.72 eV.", "At a charge of +2, one Mg atom nearby moves 1.3 Å away from the site, and then has 3 S at 2.42 Å. At a charge of +1, with one unpaired electron and 87% of the atoms' spin on three Y, one Mg atom nearby moves 1.0 Å away from the site, and then has 3 S at 2.40 Å. At a charge of 0, its nearest Mg (at first 2.50 Å away) moves about 0.4 Å inwards, and its 3 nearest Y (at first 2.74 Å away) move by under 0.05 Å on average.", "No run was made at a negative charge, since the search stops where PBEsol shows no level of the defect's own for more electrons, so such a state isn't ruled out.", "HSE06 often makes so wide a gap too narrow, by a few tenths of an eV or, in the widest, by over 2 eV, so levels may lie further from one edge or both than is given, and one just inside the true gap may be missed."]}, "run_times": {"this_property": ["Our DFT code, r²SCAN single point (14 atoms, 3×3×3 k-mesh): 5 s on 4 vCPUs (Intel Xeon).", "Our DFT code, HSE06 single point (14 atoms, 3×3×3 k-mesh): 12 s on 16 vCPUs (AMD EPYC).", "Our DFT code, r²SCAN single point with band energies (14 atoms, 4×4×4 k-mesh, bands at 4 k-points): 7 s on 4 vCPUs (Intel Xeon).", "Our DFT code, r²SCAN DFPT Γ-point phonons, permittivity and Born charges with their ground state (14 atoms, 4×4×4 k-mesh, further k-points of its own for the field's response): 35 s on 16 vCPUs (AMD EPYC).", "pydefect, finite-size charge corrections, 8 runs: 2 to 4 s each on 4 vCPUs (AMD EPYC), summing to 22 s.", "Its runs, timed or not, include those on the perfect crystal, and the semilocal search for the defect's structures."]}}